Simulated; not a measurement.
{"formula": "YScGe2O7", "space_group": "C2", "property": "infrared spectrum", "method": {"name": "r²SCAN, from the harmonic vibrations at Γ and the Born charges", "program": "dft", "known_error": "In our tests of r²SCAN on 200 measured infrared and Raman lines of 41 crystals, half of the frequencies were within 1.6% and nine in ten within 7%, soft ones worst, but no intensity was compared with a measurement."}, "notes": ["By symmetry, the optical modes are 14A + 16B, seen in both Raman and infrared spectra.", "Only a few kinds of bond are examined in naming a mode's motion, so it may also stretch others.", "The lines are at their harmonic, transverse frequencies. Stability away from Γ wasn't calculated. Intensities are areas, averaged over directions and for a mole of the formula as it's written. A relative one has the largest as 100. Brackets give the direction of the field that is absorbed. Only the main shares of the kinetic energy are given.", "The remaining notes are on the crystal's structure and ground state.", "The gap in r²SCAN is typically 20 to 30% too narrow, by our tests."], "values": {"infrared_active_lines": 30, "strongest_line_cm-1": 725, "its_intensity_km_per_mol": 1647, "total_intensity_km_per_mol": 8867, "highest_polar_longitudinal_frequency_cm-1": 945, "lines": [{"frequency_cm-1": 92, "symmetry": "B (⊥ b)", "relative_intensity": 3, "raman_active": true, "kinetic_energy": "O 51%, Y 35%"}, {"frequency_cm-1": 126, "symmetry": "B (⊥ b)", "relative_intensity": 4, "raman_active": true, "kinetic_energy": "O 39%, Ge 29%, Y 21%"}, {"frequency_cm-1": 158, "symmetry": "A (∥ b)", "relative_intensity": 2, "raman_active": true, "kinetic_energy": "O 66%, Ge 23%", "motion": "bends Ge₂O₇ groups"}, {"frequency_cm-1": 164, "symmetry": "B (⊥ b)", "relative_intensity": 5, "raman_active": true, "kinetic_energy": "O 54%, Y 24%, Ge 16%"}, {"frequency_cm-1": 166, "symmetry": "A (∥ b)", "relative_intensity": 2, "raman_active": true, "kinetic_energy": "O 37%, Ge 29%, Y 29%"}, {"frequency_cm-1": 180, "symmetry": "B (⊥ b)", "relative_intensity": 1, "raman_active": true, "kinetic_energy": "Y 41%, O 34%, Ge 19%"}, {"frequency_cm-1": 218, "symmetry": "A (∥ b)", "relative_intensity": 5, "raman_active": true, "kinetic_energy": "O 71%, Ge 20%", "motion": "bends Ge₂O₇ groups"}, {"frequency_cm-1": 221, "symmetry": "B (⊥ b)", "relative_intensity": 23, "raman_active": true, "kinetic_energy": "O 45%, Sc 30%, Ge 22%"}, {"frequency_cm-1": 261, "symmetry": "A (∥ b)", "relative_intensity": 0, "raman_active": true, "kinetic_energy": "O 50%, Ge 30%, Y 18%"}, {"frequency_cm-1": 273, "symmetry": "B (⊥ b)", "relative_intensity": 33, "raman_active": true, "kinetic_energy": "O 54%, Sc 32%"}, {"frequency_cm-1": 295, "symmetry": "B (⊥ b)", "relative_intensity": 37, "raman_active": true, "kinetic_energy": "O 78%", "motion": "bends Ge₂O₇ groups"}, {"frequency_cm-1": 303, "symmetry": "A (∥ b)", "relative_intensity": 12, "raman_active": true, "kinetic_energy": "O 42%, Sc 31%, Ge 24%"}, {"frequency_cm-1": 314, "symmetry": "A (∥ b)", "relative_intensity": 2, "raman_active": true, "kinetic_energy": "O 56%, Sc 23%, Ge 16%", "motion": "bends Ge₂O₇ groups"}, {"frequency_cm-1": 332, "symmetry": "B (⊥ b)", "relative_intensity": 3, "raman_active": true, "kinetic_energy": "O 78%", "motion": "bends Ge₂O₇ groups"}, {"frequency_cm-1": 346, "symmetry": "A (∥ b)", "relative_intensity": 27, "raman_active": true, "kinetic_energy": "O 74%", "motion": "bends Ge₂O₇ groups"}, {"frequency_cm-1": 350, "symmetry": "B (⊥ b)", "relative_intensity": 23, "raman_active": true, "kinetic_energy": "O 52%, Sc 26%, Ge 20%", "motion": "stretches Sc–O"}, {"frequency_cm-1": 372, "symmetry": "B (⊥ b)", "relative_intensity": 4, "raman_active": true, "kinetic_energy": "O 40%, Sc 27%, Ge 17%"}, {"frequency_cm-1": 385, "symmetry": "A (∥ b)", "relative_intensity": 9, "raman_active": true, "kinetic_energy": "O 54%, Ge 30%", "motion": "bends Ge₂O₇ groups"}, {"frequency_cm-1": 401, "symmetry": "A (∥ b)", "relative_intensity": 9, "raman_active": true, "kinetic_energy": "O 88%", "motion": "bends Ge₂O₇ groups"}, {"frequency_cm-1": 424, "symmetry": "B (⊥ b)", "relative_intensity": 5, "raman_active": true, "kinetic_energy": "O 76%", "motion": "bends Ge₂O₇ groups"}, {"frequency_cm-1": 458, "symmetry": "A (∥ b)", "relative_intensity": 25, "raman_active": true, "kinetic_energy": "O 67%, Ge 32%", "motion": "bends Ge₂O₇ groups"}, {"frequency_cm-1": 486, "symmetry": "B (⊥ b)", "relative_intensity": 71, "raman_active": true, "kinetic_energy": "O 82%", "motion": "bends Ge₂O₇ groups"}, {"frequency_cm-1": 567, "symmetry": "A (∥ b)", "relative_intensity": 2, "raman_active": true, "kinetic_energy": "O 97%", "motion": "bends Ge₂O₇ groups"}, {"frequency_cm-1": 725, "symmetry": "B (⊥ b)", "relative_intensity": 100, "raman_active": true, "kinetic_energy": "O 84%, Ge 16%", "motion": "stretches Ge–O antisymmetrically"}, {"frequency_cm-1": 727, "symmetry": "A (∥ b)", "relative_intensity": 77, "raman_active": true, "kinetic_energy": "O 86%", "motion": "stretches Ge–O antisymmetrically"}, {"frequency_cm-1": 749, "symmetry": "B (⊥ b)", "relative_intensity": 34, "raman_active": true, "kinetic_energy": "O 91%", "motion": "stretches Ge–O"}, {"frequency_cm-1": 771, "symmetry": "B (⊥ b)", "relative_intensity": 0, "raman_active": true, "kinetic_energy": "O 88%", "motion": "stretches Ge–O antisymmetrically"}, {"frequency_cm-1": 787, "symmetry": "A (∥ b)", "relative_intensity": 0, "raman_active": true, "kinetic_energy": "O 87%", "motion": "stretches Ge–O antisymmetrically"}, {"frequency_cm-1": 829, "symmetry": "A (∥ b)", "relative_intensity": 1, "raman_active": true, "kinetic_energy": "O 97%", "motion": "stretches Ge–O symmetrically"}, {"frequency_cm-1": 913, "symmetry": "B (⊥ b)", "relative_intensity": 20, "raman_active": true, "kinetic_energy": "O 96%", "motion": "stretches Ge–O antisymmetrically"}]}, "structure": {"cell": {"a": 6.824, "b": 8.824, "c": 4.885, "beta": 101.49}, "sites": [["Y", "2a", 0, 0, 0], ["Sc", "2a", 0, 0.6088, 0], ["Ge", "4c", 0.2279, 0.292, 0.4137], ["O", "2b", 0, 0.2335, 0.5], ["O", "4c", 0.1023, 0.7995, 0.2692], ["O", "4c", 0.214, 0.4584, 0.2174], ["O", "4c", 0.2384, 0.6359, 0.7938]], "relaxed_in": "r²SCAN", "starting_structure": "a calculated one from the Alexandria database"}, "ground_state": {"method": "r²SCAN", "program": "dft", "energy_above_hull_meV_per_atom": 7, "magnetic_order": "none"}, "notes_on_the_results": {"notes": ["The Born charges, as means over directions and each element's atoms, are 3.78 for Y, 3.86 for Sc, 3.58 for Ge and −2.11 for O. A line's dipole needn't follow from the mean Born charges, since their principal values run from −3.28 to −1.20 for O."]}, "run_times": {"this_property": ["r²SCAN DFPT Γ-point phonons, permittivity and Born charges with their ground state (11 atoms, 75 k-points, further k-points of its own for the field's response): 18 s on 16 vCPUs (AMD EPYC)."]}}